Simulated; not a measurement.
{"formula": "Cs2NaNiCl6", "space_group": "P-3m1", "property": "plasma frequency and Fermi velocity", "method": {"name": "r²SCAN+U+rVV10 (U = 2.4 eV on Ni)", "program": "The DFT code and BoltzTraP2 26.3.1", "known_error": "In our tests on 28 metals, its plasma frequencies missed the measured ones by 13% in the median and were mostly too high, most of all in the magnets Fe and FeSn, at 1.7 and 2.6 times the measured."}, "notes": ["BoltzTraP2 interpolated the bands from 680 irreducible k-points. The sums over the Fermi surface are at 300 K, without spin–orbit coupling. The plasma frequency is Drude's, unscreened. All electrons are taken to have one mean free path λ, which isn't calculated. Correlations that make electrons heavier are left out.", "These figures depend on the U, and this method can leave a real Mott insulator metallic.", "These are the figures of the magnetic order that is given, and can change much with that order.", "The remaining notes are on the crystal's structure and ground state.", "r²SCAN+U+rVV10 can choose the wrong magnetic order, or give one to a crystal that really has none."], "caution": "Some of these results are doubtful; see the notes after them.", "structure": {"cell": {"a": 7.039, "c": 6.343}, "sites": [["Cs", "2d", "1/3", "2/3", 0.2515], ["Na", "1a", 0, 0, 0], ["Ni", "1b", 0, 0, 0.5], ["Cl", "6i", 0.1597, 0.8403, 0.7115]], "relaxed_in": "r²SCAN+U+rVV10 (U = 2.4 eV on Ni)", "starting_structure": "a calculated one, made by putting other elements into a structure from the Materials Project or the Crystallography Open Database and relaxing it with the learned potential PET-OMat"}, "values": {"plasma_frequency_eV": 0.89, "rms_fermi_velocity_1e5_m_per_s": 1.73, "resistivity_times_mean_free_path_1e-16_ohm_m2": 111, "lowest_plasma_frequency_eV": 0.08, "highest_plasma_frequency_eV": 1.09, "resistivity_times_mean_free_path_along_best_axis_1e-16_ohm_m2": 74.0, "resistivity_times_mean_free_path_along_worst_axis_1e-16_ohm_m2": null, "spin_polarisation_of_current_percent": 100}, "ground_state": {"method": "r²SCAN+U+rVV10", "program": "dft", "energy_above_hull_meV_per_atom": 68, "magnetic_order": "ferromagnetic", "kind_of_order_is_decided_in_this_method": false}, "notes_on_the_results": {"notes": ["The plasma frequency is 1.09 eV in the ab plane and 0.08 along c, with a root mean square of 0.89.", "The resistivity times λ is 74.0 × 10⁻¹⁶ Ω m² in the ab plane and 11000 along c, with a harmonic mean of 111. A product of over 999 isn't given as a value, since it is only rough, and the k-mesh's noise can make it far too low.", "The mean plasma frequency is 0.89 eV for the majority spin and 0.00 eV for the minority spin, which add in squares. In these sums the two spins have 0.27 and 0.00 states per eV and atom. With one relaxation time, the current's spin polarisation is 100%, in favour of the majority spin.", "A plasma frequency under 0.2 eV may be mostly the k-mesh's noise.", "In this method it has few carriers, whose number rests on a slight overlap of the bands, so these figures are only rough.", "The remaining notes are on the crystal's structure and ground state.", "The magnetic order is undecided, since the lowest states are too close to rank with confidence.", "The crystal comes out as a metal with its U, which suits insulators: a U favours moments, and an order of charges or orbitals that would open a gap can be missed."]}, "run_times": {"this_property": ["r²SCAN+U+rVV10 single point with band energies, 7 runs (10 atoms, 384 k-points, spin-polarised): from 26 s (bands at 51 k-points) to 58 s (bands at 320 k-points) on 16 vCPUs (Intel Xeon), summing to 4.8 min.", "BoltzTraP2, band interpolation and Boltzmann transport, 4 runs (10 atoms, 8 bands): from 3 s (51 irreducible k-points) to 5 s (680 irreducible k-points) on 4 vCPUs (Intel Xeon), summing to 14 s.", "Together these used 77 vCPU-minutes."]}}